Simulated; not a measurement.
{"formula": "C4H6EuN3O7", "space_group": "P3_221", "property": "lattice thermal conductivity", "of": {"temperature_K": 600}, "method": {"name": "the phonons' Boltzmann equation with three-phonon, four-phonon and isotope scattering but none by spins, and wave-like tunnelling between branches, on forces from r²SCAN+rVV10", "program": "The DFT code, phono3py 4.13 and FourPhonon 1.3, with our own scripts for the force constants", "known_error": "In our tests near 300 K, some in PBEsol, crystals that were too anharmonic for this method or had imaginary modes came out at 0.3 to 4 times the measured value."}, "notes": ["An element's sites are numbered in the order in which the structure lists them.", "Wavevectors q are in the reciprocal axes of the conventional cell.", "The remaining notes are on the crystal's structure and ground state.", "r²SCAN puts Eu's filled 4f levels too high, which narrows the gap of a compound of divalent Eu or closes it, and its volume can be 5% too small. It also binds trivalent Eu too weakly, by about 0.6 eV for each Eu atom beyond its usual error, in our test against measurement.", "Beside the open 4f shell of trivalent Ce, Eu or Yb, the gap in r²SCAN+rVV10 usually opens at the 4f levels, and was 4 to 8 times too narrow in our tests on five oxides.", "r²SCAN+rVV10 can choose the wrong magnetic order, or give one to a crystal that really has none."], "caution": "Some of these results are doubtful; see the notes after them.", "values": {"conductivity_W_per_m_K": null}, "structure": {"cell": {"a": 8.711, "c": 9.732}, "sites": [["Eu", "3a", 0.2253, 0, "2/3"], ["C", "6c", 0.0412, 0.7121, 0.3972], ["C", "6c", 0.098, 0.6219, 0.4952], ["O", "3b", 0.7553, 0, "1/6"], ["O", "6c", 0.0621, 0.465, 0.4768], ["O", "6c", 0.1823, 0.7122, 0.5992], ["O", "6c", 0.3387, 0.5209, 0.6656], ["N", "3a", 0.9263, 0, "2/3"], ["N", "6c", 0.0647, 0.8716, 0.433], ["H", "6c", 0.073, 0.721, 0.8909], ["H", "6c", 0.2893, 0.5986, 0.6489], ["H", "6c", 0.1322, 0.5368, 0.0181]], "relaxed_in": "r²SCAN+rVV10", "starting_structure": "a measured one from the Crystallography Open Database"}, "ground_state": {"method": "r²SCAN+rVV10", "program": "dft", "energy_above_hull_meV_per_atom": 148, "magnetic_order": "ferrimagnetic", "kind_of_order_is_decided_in_this_method": false}, "notes_on_the_results": {"notes": ["Those differ slightly, which adds to the error of any difference between the runs, and can by itself fail a check.", "The conductivity isn't settled, since at 600 K the calculated widths of its phonons are on average 79.8% of their frequencies, counting none as over 100%, and we trust this perturbation theory only up to 8%. Without four-phonon scattering, whose calculated rates are unsure once they are so high, the mean width would be 14.2%. The fitted force constants give no imaginary phonon.", "The solution itself came to 1.58 W/(m K), as a mean over directions. That and the figures below may be far off, and count as no values. In our tests, crystals that were too anharmonic mostly came out at 0.4 to 0.9 times their measured conductivities, but CuI at 4 times. The force constants were fitted to the forces in 48 randomly displaced supercells, with Born charges found by perturbation theory with PBEsol+U, on the crystal as relaxed in that, with a U of 8.8 eV on Eu.", "By direction, the solution came to 1.93 W/(m K) in the plane of a and b, and 0.89 along c.", "The forces are those of the ferrimagnetic state that was calculated, at 0 K. Its spins then have less symmetry than the crystal, so the fit averages the force constants over their domains, and misses the harmonic forces by 1.1%. Heat that the spins carry is left out, and so is their scattering of phonons. That scattering would lower the lattice's part, above all where the spins are disordered. In our test at 300 K, MnF₂, MnO and MnTe, and NiO and Fe₂O₃ with a U, came out at 0.7 to 1.4 times their measured conductivities, but Cr₂O₃ at 3.4 times.", "The heat capacity is 2.89 MJ/(m³ K). In displacements as large as classical thermal motion's, the cubic forces are 19% of the harmonic ones. The strongest bonds set that figure, which says little of a loosely held atom. Over all the modes, most of which carry little heat, the phonons' widths are on average 79.8% of their frequencies, and would be 14.2% without four-phonon scattering. Four-phonon collisions make 79% of the scattering of those that carry the heat.", "Half of the heat is carried by phonons below 110 cm⁻¹, and nine tenths below 1585, in a spectrum that reaches 3799 and whose widest gap runs from 1688 to 3084. Half is carried by free paths of over 0.02 nm, in modes that hold 3.7% of the heat capacity. Half is carried by phonons that are faster than 0.94 km/s, and half by those that live longer than 0.03 ps. These medians follow whichever modes still carry the heat, so more scattering can raise them. Those figures are of the mean over directions. In the worst one, half of the heat is carried by modes that hold 1.2% of the heat capacity, and the carriers' velocities have a median component that way of 0.82 km/s, and their lifetimes a median of 0.02 ps. In the best, those are 0.66%, 0.67 km/s and 0.03 ps.", "By frequency, in steps of 200 cm⁻¹ from zero, the shares of the heat are 55, 1, 2, 2, 3, 10, 2, 20 and 5%. By branch, counted from the lowest at each wavevector, the first 6 carry 15, 7, 2, 2, 2 and 5%, and the other 183 together 67%.", "These are the 8 modes with the largest shares of the heat on this mesh of 75 wavevectors, each with its number of equivalent wavevectors, its frequency, speed and lifetime, and their joint share: branch 1 at q = (1/5, 0, 0), ×6, 25 cm⁻¹, 2.6 km/s, 0.03 ps, 9.5%; branch 6 at q = (1/5, 0, 0), ×6, 53 cm⁻¹, 2.8 km/s, 0.02 ps, 4.3%; branch 2 at q = (0, 1/5, 1/3), ×6, 38 cm⁻¹, 2.5 km/s, 0.01 ps, 3.4%; branch 1 at q = (1/5, 0, 1/3), ×6, 34 cm⁻¹, 2.0 km/s, 0.01 ps, 1.9%; branch 2 at q = (1/5, 0, 0), ×6, 29 cm⁻¹, 3.3 km/s, 0.00 ps, 1.6%; branch 152 at q = (0, 1/5, 1/3), ×6, 1448 cm⁻¹, 0.99 km/s, 0.13 ps, 1.6%; branch 11 at q = (0, 1/5, 1/3), ×6, 87 cm⁻¹, 3.2 km/s, 0.00 ps, 1.5%; branch 3 at q = (0, 0, 1/3), ×2, 46 cm⁻¹, 1.5 km/s, 0.03 ps, 1.5%. The modes nearest Γ also stand for the longer waves that the mesh misses, so their shares, and those of the lowest frequencies, depend on the mesh. The four-phonon rates are sampled at random, so the lifetime and share of a mode that is scattered mostly that way can be far off.", "It would be 9% higher without four-phonon scattering, the same with one isotope of each element, and the same by relaxation times. Tunnelling between modes gives 100% of it, or 1.6 W/(m K), which is left out of the shares of the heat above. In grains of 100 nm, whose walls scatter every phonon, it is 1.58 W/(m K), or 100% as much. That includes 1.6 W/(m K) of tunnelling, which was calculated again with the walls' scattering added to the modes' widths. Of the heat in those grains, tunnelling aside, half is carried below 110 cm⁻¹ and nine tenths below 1585, and the lowest three branches carry 24%. With tunnelling, the conductivity within such a grain is 1.93 W/(m K) along a, 1.93 along b and 0.89 along c. Tunnelling isn't calculated again for the mean values without four-phonon scattering and with one isotope of each element, but is held at 1.6 W/(m K).", "By the fitted force constants, the lowest optical mode at Γ is 43 cm⁻¹, with 85% of its kinetic energy on O (82% on O4); and the lowest mode of the waves that double the cell, at M, is 30 cm⁻¹, with 52% of its kinetic energy on O (48% on O4), 20% on N (12% on N2), 11% on Eu and 10% on C. Under 40 cm⁻¹ the fit can be off by tens of cm⁻¹, and can hide a weak instability. A mode can be low because its atoms are heavy, so these shares needn't show which atom is held most loosely.", "At 600 K its phonons are strongly damped. Heat then also shifts their frequencies, which is left out, and can change the value by a third or more. The widths and the four-phonon share may be too high, and the conductivity too low, since the crystal has stiff bonds, with phonons up to 3799 cm⁻¹, and where such bonds swing, as in a molecular ion, this method can overstate four-phonon scattering. Hydrogen's zero-point motion is large, and its effect on the force constants is left out. In our test, r²SCAN gave LiH 1.5 times its measured conductivity, and NaH 3 times a pressed pellet's.", "Its harmonic spectrum, by frozen waves, leaves it unsettled whether any mode is imaginary. The lowest came out at 815i cm⁻¹ at M.", "The remaining notes are on the crystal's structure and ground state.", "The crystal's relaxation moved far from the starting structure.", "Its Eu has a moment of about 6 μB, which marks it as trivalent, or nearly so. The real trivalent ion has no moment in its ground state, since its orbital moment, which is left out here, cancels its spin. r²SCAN+rVV10 also puts its one empty majority-spin 4f level at or just above the Fermi level, which closes any real gap or makes it far too narrow.", "The magnetic order is undecided, since the lowest states are too close to rank with confidence.", "Relaxing the crystal in its magnetic order failed or led to another order, so its structure is not its own minimum."]}, "run_times": {"this_property": ["Drawing of randomly displaced supercells: 9 s on 4 vCPUs (AMD EPYC).", "r²SCAN+rVV10 single point, 52 runs (spin-polarised): from 52 s (189 atoms, 4 k-points) to 8.1 min (315 atoms, 2×2×2 k-mesh) on 16 vCPUs, summing to 2.5 h.", "PBEsol+U single point (63 atoms, 18 k-points, spin-polarised): 13 min on 16 vCPUs (Intel Xeon).", "PBEsol+U search for the lowest filling of the orbitals, 2 runs (63 atoms, spin-polarised, light settings): 6.3 min (8 k-points) and 12 min (9 k-points) on 16 vCPUs (Intel Xeon).", "PBEsol+U single point, 3 runs (63 atoms, spin-polarised): from 51 s to 2.1 min (both of those: 3×3×3 k-mesh) on 16 vCPUs, summing to 4.0 min.", "PBEsol+U relaxation, 4 runs (63 atoms, spin-polarised): from 3.9 min (3×3×3 k-mesh, 5 steps) to 8.8 min (3×3×3 k-mesh, 2 steps) on 16 vCPUs, summing to 24 min.", "PBEsol+U single point with band energies, 2 runs (63 atoms, 80 k-points, spin-polarised): 93 s (bands at 34 k-points) and 2.4 min (bands at 107 k-points) on 16 vCPUs (AMD EPYC).", "PBEsol+U DFPT permittivity and Born charges with their ground state (63 atoms, 3×3×3 k-mesh, 4×4×4 k-mesh for the field's response in a reduced basis, spin-polarised): 18 min on 32 vCPUs (Intel Xeon).", "phono3py and FourPhonon, phonon Boltzmann transport with three-phonon scattering and randomly sampled four-phonon processes, after a fit of force constants to given forces (63 atoms, 75 three-phonon q-points): 23 min on 16 vCPUs (AMD EPYC).", "Together these used 73 vCPU-hours."]}}